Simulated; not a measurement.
{"formula": "FrLiCu2Cl4", "space_group": "I222", "property": "refractive index and optical absorption", "method": {"name": "r²SCAN+rVV10 by independent particles, moved to HSE06's gap, without excitons, local fields, phonons or spin–orbit coupling", "program": "dft", "known_error": "In our tests on 54 crystals with direct gaps over 1.2 eV, it missed the refractive index measured below the gap by 3% on average, while Abbe numbers were about a quarter too high, and absorption near the edge was often only half the measured."}, "notes": ["The onsets share the error of HSE06's gap. In our tests on 80 compounds of Cu or Ag, HSE06 missed the measured gap by 0.35 eV on average, and was usually too narrow.", "The remaining notes are on the crystal's structure and ground state.", "Nearly all the compounds of Fr from which the hull is built are copies of like elements' compounds, so a missing competing phase is likelier than usual.", "r²SCAN binds monovalent Cu in halides too weakly against divalent Cu and the metal, by 0.3 to 0.5 eV for each Cu atom in our tests against measurement. So it makes the real CuCl, CuBr and CuI unstable, and halides with less Cu too stable.", "r²SCAN+rVV10 puts Cu's and Ag's filled d levels too high, so such a compound's gap is typically 1 to 2 eV too narrow, and can close."], "structure": {"cell": {"a": 6.215, "b": 8.032, "c": 8.872}, "sites": [["Fr", "2a", 0, 0, 0], ["Li", "2c", 0, 0, 0.5], ["Cu", "4j", 0, 0.5, 0.1447], ["Cl", "8k", 0.2269, 0.1581, 0.3396]], "relaxed_in": "r²SCAN+rVV10", "starting_structure": "a guess, made by putting other elements into another crystal's structure, with its cell estimated from like compounds, by learned potentials and a fit to DFT's volumes"}, "values": {"refractive_index_at_long_wavelengths": 1.71, "electronic_permittivity": 2.92, "refractive_index_at_589_nm": 1.74, "refractive_index_at_589_nm_by_polarisation": {"along a": 1.74, "along b": 1.72, "along c": 1.75}, "birefringence_at_long_wavelengths": 0.02, "birefringence_at_589_nm": 0.029, "abbe_number": 33, "onset_of_direct_absorption_at_1_per_μm_eV": 4.85, "onset_above_band_gap_eV": 0.92, "onset_of_direct_absorption_at_10_per_μm_eV": 5.12, "direct_absorption_at_589_nm_per_μm": 0, "efficiency_of_an_ideal_solar_cell_0.5_μm_thick_by_direct_absorption_percent": 0.0}, "ground_state": {"method": "r²SCAN+rVV10", "program": "dft", "energy_above_hull_meV_per_atom": 56, "magnetic_order": "none"}, "notes_on_the_results": {"notes": ["Every transition is moved up by 1.37 eV, which makes the least direct gap 4.54 eV, as in HSE06. The band gap in HSE06 is 3.94 eV, and without phonons nothing is absorbed between the two.", "The transition across r²SCAN+rVV10's least direct gap, at Γ, is forbidden or nearly so: its Kane energy 2|p|²/m is under 0.01 eV. The first transition at that point whose mean Kane energy is 1 eV or more lies 2.27 eV higher.", "Direct absorption that is under 1 per μm, but can still matter in a thick piece, begins at the least direct gap of 4.54 eV.", "Some polarisation reaches 1 per μm at 4.80 eV, and at 4.96 eV all of them do, a spread of 0.16 eV. By axis, it is first reached at 4.93 eV along a, 4.96 eV along b and 4.80 eV along c.", "Up to 12 eV, the mean ε₂, smoothed by 0.1 eV, has 5 peaks, of which the lowest in energy and the most prominent are 2.1 at 5.3 eV, 1.5 at 5.9 eV, 2.2 at 7.2 eV and 2.9 at 8.9 eV."]}, "run_times": {"this_property": ["HSE06 single point with band energies (8 atoms, 45 k-points, bands at 5 k-points): 28 s on 16 vCPUs (Intel Xeon).", "r²SCAN+rVV10 single point with independent-particle optics, 2 runs (8 atoms, 96 k-points): 47 s (1 k-point for the optics, 18 empty bands) and 5.0 min (40 empty bands, k·p interpolation between the k-points) on 4 vCPUs (Intel Xeon).", "Together these used 30 vCPU-minutes."]}}